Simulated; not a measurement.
{"film": "hydrogenated amorphous silicon carbide (SiC:H) with 42% H", "guest": "Cu", "charge": "+1", "method": "Plane-wave PAW DFT in our DFT code, at Γ, in fixed periodic cells with one added atom of the guest. Many starts were proposed by a learned potential, and r²SCAN found every structure here, with a cutoff of 330 eV, coarse grids and a held total spin. Energies are single points at those structures, with a free spin and the program's search for lower electronic states, in r²SCAN, r²SCAN+rVV10 and PBEsol at 570 eV, and in HSE06 and DD-PBE0 at 510 eV. (The cutoffs are smooth, and the program's warnings quote their upper ends, 10% higher.) Another method may prefer another site, spin or path than r²SCAN's. DD-PBE0 is PBE0 with 1/ε∞ of exact exchange, here 0.24. A full shell with a wide gap was tested for a magnetic state only in r²SCAN. There is no spin–orbit coupling, and no thermal or zero-point term. A cell's highest filled and lowest empty Kohn–Sham levels are given where they lie at the guest, shifted for its images, which can put them outside the gap.", "cells": "The film is modelled by 5 periodic cells, with no surface, which were chosen from 12 for a low energy and a wide gap. Each was built from chosen groups, with no dangling bond, by Wooten, Winer and Weaire's bond switching on our own rough springs, at a chosen 1.95 g/cm³, so its chemistry is assumed, and a deposited film has more defects. The learned potential PET-MAD-S 1.6 then relaxed each, with or without a brief anneal, and kept whichever of 70 or more local disturbances lowered it, and r²SCAN+rVV10 relaxed it to zero stress. This record uses 3 of them.", "check_against_measurements": "This film and charge haven't been checked. In the method's main check, which it missed, singly charged ions' barriers in SiO₂ and As₂Se₃ were about a quarter too low. Six looser comparisons were from 56% too low to 31% too high, and four disputed or doubtful measurements were missed by factors of 2 to 9.", "known_errors": "Cells' barriers scatter by a median 21% of their mean. A missed chain leaves a barrier too high, and a missed site too low. Searched twice as hard from another seed, 11 barriers under 2.8 eV moved by a mean of 7% (37% at worst). Higher ones are usually too high: 11 moved by a mean of 12% (39% at worst), mostly downwards. The RPA, at r²SCAN's structures, differed from 113 full shells' barriers by a mean of 4%, and VASP's r²SCAN from 14 barriers by 1%. In cells four times as large, 9 barriers at charge +1 moved by a mean of 1.4%, and 3 other saddles weren't found again. Real films have rarer and deeper traps, and other defects, than a few small cells do.", "film_alone": {"atoms_in_a_cell": {"Si": 40, "C": 44, "H": 60}, "density_g_per_cm3": 1.98, "r²SCAN_permittivity_at_Γ_as_a_median_of_three_cells": {"static": 5.76, "optical": 4.25}, "gap_at_Γ_eV": {"r²SCAN": 3.09, "r²SCAN+rVV10": 3.06, "PBEsol": 2.67, "HSE06": 3.7, "DD-PBE0": 4.37}}, "definitions": "A cell's barrier is the highest top on the lowest chain of hops found that takes the guest from its lowest site to a site at least 10 Å away, and counts from the lowest site. The search, in r²SCAN, pulled the guest from the low sites in many directions, ran elastic bands between some of them, converged the saddles that mattered, and relaxed to both sides of each. The other methods were run only at the first site and r²SCAN's one or two highest tops, so they can miss their own highest. It's that atom's own barrier, with no field and no other defect. The charge is the whole cell's, and the barrier has no correction for its images. The film's strain energy is that of its atoms as they stand, with the guest taken away, over the untouched film. Its lasting change compares the last site with the first, each emptied and relaxed. Two of the film's atoms count as bonded up to 0.33 Å over their covalent radii's sum, unless both are Si, Ge, B or P and they share two or more N, O or C neighbours. A bond is listed as broken or made only if their distance also changes by over 0.5 Å, and a metal's contacts with metals, Si or Ge aren't listed.", "this_charge's_mean_energy_over_the_stablest_at_mid-gap_eV": {"r²SCAN": 0.67, "HSE06": 0.32}, "mean_barrier_eV": {"r²SCAN": 1.41, "r²SCAN+rVV10": 1.41, "PBEsol": 1.37, "HSE06": 1.31, "DD-PBE0": 1.31}, "methods_spread_percent_of_r²SCAN's": 7, "methods_agree_on_the_cells'_order": true, "rates": {"about": "log₁₀ of the rate a second of such a move, from each method's mean barrier, with an assumed prefactor of 10¹³ a second, no field, and the film and the charge unchanged. An error of 0.2 eV is 1.5 powers of ten at 400 °C.", "100 °C": {"r²SCAN": -6.0, "r²SCAN+rVV10": -6.0, "PBEsol": -5.5, "HSE06": -4.7, "DD-PBE0": -4.7, "r²SCAN's_slowest_and_fastest_cells": [-12.0, 0.6]}, "400 °C": {"r²SCAN": 2.4, "r²SCAN+rVV10": 2.4, "PBEsol": 2.7, "HSE06": 3.2, "DD-PBE0": 3.2, "r²SCAN's_slowest_and_fastest_cells": [-0.9, 6.1]}}, "by_cell": {"cell 1": {"search": "90 pulls and 23 bands met 38 sites and 14 converged saddles, in 5,606 force calls, of which the last 4,159 gained little or nothing.", "barrier_eV": {"r²SCAN": 1.46, "r²SCAN+rVV10": 1.47, "PBEsol": 1.42, "HSE06": 1.34, "DD-PBE0": 1.34, "RPA on r²SCAN's orbitals, at Γ only, with a screening cutoff of 400 eV": 1.36}, "r²SCAN": {"lowest_site": {"film's_bonds_changed": "none", "neighbours_Å": "H 1.56, H 1.83, C 1.98, Si 2.29, Si 2.33, Si 2.50", "cell's_moment_μB": 0, "film's_strain_energy_eV": 1.0, "atoms_within_3.6_Å_of_the_guest_xyz": "H -0.59 -0.68 -1.28; H 0.96 0.50 -1.48; C 1.26 -0.69 1.36; Si -0.54 2.21 -0.20; C 0.57 1.53 -1.61; Si -2.03 0.46 1.04; Si -1.34 -1.92 -0.77; Si 0.77 1.19 2.07; C -1.00 0.72 2.62; Si 0.69 -2.57 1.25; C -2.59 -1.36 0.57; Si 2.93 -0.56 0.47; C 0.10 -3.04 -0.44; C 0.55 2.82 1.14; H 1.11 -0.53 -3.06; Si -0.76 1.47 -2.97; H -0.97 -0.16 3.27; Si 1.54 -2.67 -1.76; C 3.36 1.13 -0.36; Si 2.25 2.43 -1.33"}, "highest_top": {"distance_from_the_lowest_site_Å": 2.9, "film's_bonds_changed_since_then": "none", "neighbours_Å": "H 1.70, C 1.96, C 2.08, Si 2.40, Si 2.44, Si 2.55", "cell's_moment_μB": 0, "film's_strain_energy_eV": 1.0, "atoms_within_3.6_Å_of_the_guest_xyz": "H -1.01 1.15 0.75; C -0.21 -1.95 -0.14; C -0.76 1.81 -0.14; C 1.62 0.31 -1.27; H 0.20 -1.89 0.88; H 0.80 -0.10 2.26; Si -2.06 -1.17 -0.43; Si 1.09 -1.60 -1.49; H -2.42 -0.28 0.69; Si 1.10 2.19 -0.67; Si 2.52 -0.18 0.38; C 1.68 0.52 2.02; Si -1.78 1.56 -1.76; H 2.48 -1.63 0.68; C -2.24 -0.31 -2.13; H -0.13 0.45 -3.51; Si -1.43 3.19 0.87"}, "hops": [{"top_eV": 1.46, "neighbours_at_the_top_Å": "H 1.70, C 1.96, C 2.08, Si 2.40, Si 2.44, Si 2.55", "next_site_eV": 0.48, "neighbours_there_Å": "H 1.58, H 1.67, H 1.83, H 2.18", "guest_moves_Å": 7.2, "film's_largest_move_Å": 0.4, "lesser_sites_passed": 2}, {"top_eV": 0.82, "neighbours_at_the_top_Å": "H 1.53, H 1.54", "next_site_eV": 0.55, "neighbours_there_Å": "H 1.59, H 1.65, H 1.85, Si 2.54", "guest_moves_Å": 2.9, "film's_largest_move_Å": 0.5, "lesser_sites_passed": 1}, {"top_eV": 0.81, "neighbours_at_the_top_Å": "H 1.68, H 1.80, H 1.85, C 2.17", "next_site_eV": 0.44, "neighbours_there_Å": "H 1.55, C 1.93, H 2.22, Si 2.28", "guest_moves_Å": 5.3, "film's_largest_move_Å": 1.1, "lesser_sites_passed": 2}], "film's_bonds_changed_at_the_end": "none", "lasting_change_in_the_film_eV": 0.0}}, "cell 2": {"search": "168 pulls and 27 bands met 56 sites and 22 converged saddles, in 8,870 force calls, until nothing was left to try.", "barrier_eV": {"r²SCAN": 1.85, "r²SCAN+rVV10": 1.83, "PBEsol": 1.57, "HSE06": 1.75, "DD-PBE0": 1.74}, "r²SCAN": {"lowest_site": {"film's_bonds_changed": {"broken": {"Si–C": 3}, "made": {"Si–Si": 1, "Si–C": 1}}, "neighbours_Å": "H 1.78, H 1.84, C 1.97, C 2.12", "cell's_moment_μB": 0, "highest_filled_level": {"over_the_film's_valence_edge_eV": -0.58, "share_on_the_guest": 0.18}, "film's_strain_energy_eV": 1.88, "atoms_within_3.6_Å_of_the_guest_xyz": "H -0.71 0.11 1.63; H -1.41 -1.17 -0.14; C 1.15 1.45 -0.68; C 1.31 -1.49 0.74; Si 0.18 -1.05 2.18; Si -1.01 -2.30 -1.12; Si -0.30 2.45 -1.27; H -0.41 2.12 1.89; Si 2.10 0.40 -1.94; H -2.60 1.24 0.58; Si 1.97 1.95 1.10; Si 1.10 -2.92 -0.46; C -1.00 -1.31 -2.75; Si 3.03 -0.87 0.69; H -1.95 -1.90 1.83; C 0.55 2.34 2.34; H -3.12 -0.08 -1.56; Si 0.74 -0.78 -3.36; Si -2.24 0.19 -2.72; C -1.21 -2.25 2.53"}, "highest_top": {"distance_from_the_lowest_site_Å": 0.4, "film's_bonds_changed_since_then": "none", "neighbours_Å": "H 1.63, H 1.92, C 1.93, C 2.18", "cell's_moment_μB": 0, "film's_strain_energy_eV": 3.15, "atoms_within_3.6_Å_of_the_guest_xyz": "H -0.59 0.05 1.52; H -1.55 -1.09 -0.30; C 1.32 1.15 -0.80; C 1.09 -1.86 0.30; Si -0.58 -1.92 -1.14; Si 0.22 -1.22 2.00; H -2.04 1.64 0.15; H -0.14 2.18 1.60; Si 2.18 1.70 0.81; Si 0.26 2.36 -1.71; C 0.84 2.23 2.08; Si 2.95 -1.14 0.29; Si 2.30 0.33 -2.19; H -2.02 -1.82 1.84; C -0.69 -1.36 -2.92; H -2.81 -0.12 -1.79; Si -1.94 0.16 -2.97; C -1.24 -2.27 2.44"}, "hops": [{"top_eV": 1.85, "neighbours_at_the_top_Å": "H 1.63, H 1.92, C 1.93, C 2.18", "next_site_eV": 0.89, "neighbours_there_Å": "H 1.57, H 1.64, H 1.78, H 1.87", "guest_moves_Å": 2.1, "film's_largest_move_Å": 1.9, "lesser_sites_passed": 1}, {"top_eV": 1.12, "neighbours_at_the_top_Å": "H 1.63, H 1.87, H 1.95, H 2.02, H 2.09, H 2.20", "next_site_eV": 0.84, "neighbours_there_Å": "H 1.59, H 1.66, H 2.07, Si 3.01", "guest_moves_Å": 2.2, "film's_largest_move_Å": 0.8}, {"top_eV": 1.21, "neighbours_at_the_top_Å": "H 1.53, H 1.96, H 2.06, Si 2.49", "next_site_eV": 0.67, "neighbours_there_Å": "H 1.57, H 1.57, H 1.87, H 1.99", "guest_moves_Å": 2.5, "film's_largest_move_Å": 0.4}, {"top_eV": 1.38, "neighbours_at_the_top_Å": "H 1.63, H 1.80", "next_site_eV": 0.77, "neighbours_there_Å": "H 1.67, H 1.67, H 2.21, H 2.23", "guest_moves_Å": 2.3, "film's_largest_move_Å": 0.4, "lesser_sites_passed": 1}, {"top_eV": 1.07, "neighbours_at_the_top_Å": "H 1.55, H 1.83, H 1.87, H 1.98", "next_site_eV": 0.43, "neighbours_there_Å": "H 1.64, H 1.76, C 2.15", "guest_moves_Å": 4.8, "film's_largest_move_Å": 0.3, "lesser_sites_passed": 1}], "film's_bonds_changed_at_the_end": {"broken": {"Si–Si": 1, "Si–C": 1}, "made": {"Si–C": 3}}, "lasting_change_in_the_film_eV": -1.42}}, "cell 3": {"search": "174 pulls and 4 bands met 42 sites and 25 converged saddles, in 7,407 force calls, of which the last 3,726 gained little or nothing.", "barrier_eV": {"r²SCAN": 0.92, "r²SCAN+rVV10": 0.93, "PBEsol": 1.11, "HSE06": 0.85, "DD-PBE0": 0.86}, "r²SCAN": {"lowest_site": {"film's_bonds_changed": "none", "neighbours_Å": "H 1.57, H 1.86, C 2.09, Si 2.49", "cell's_moment_μB": 0, "film's_strain_energy_eV": 0.53, "atoms_within_3.6_Å_of_the_guest_xyz": "H -0.40 1.20 -0.94; H -1.70 -0.67 -0.34; C 1.51 -0.85 1.19; Si 1.66 -1.80 -0.42; Si 0.89 2.07 -1.31; Si -1.42 -2.20 -0.33; C 0.13 -2.31 -1.38; Si 2.36 0.88 1.33; H -0.13 -1.76 -2.28; C 2.48 1.59 -0.44; Si 0.43 -1.98 2.29; C -1.11 -2.58 1.45; H -0.61 -0.21 3.20; H 0.56 1.91 2.77; H -2.72 0.18 2.18; H -1.98 -2.19 1.97"}, "highest_top": {"distance_from_the_lowest_site_Å": 7.0, "film's_bonds_changed_since_then": "none", "neighbours_Å": "H 1.57, H 1.79", "cell's_moment_μB": 0, "film's_strain_energy_eV": 0.45, "atoms_within_3.6_Å_of_the_guest_xyz": "H 0.49 -1.34 0.66; H -1.62 0.71 -0.25; C -1.65 0.78 -1.37; H 0.41 1.99 1.05; H -0.79 1.35 -1.76; H 1.98 1.26 0.54; H -2.12 -0.67 1.19; C 1.32 2.14 0.48; H 1.09 2.33 -0.57; H 1.55 -1.74 -1.65; H -0.53 -1.35 -2.57; Si 0.92 -2.87 0.28; Si -1.91 -0.79 -2.42; H -2.50 1.46 -1.48; C -2.52 -1.68 1.32; H -1.72 1.86 2.27; H 2.72 0.35 -2.09; C 2.17 -2.47 -1.07; H 0.60 1.81 2.97"}, "hops": [{"top_eV": 0.73, "neighbours_at_the_top_Å": "H 1.54, H 1.69, H 2.10", "next_site_eV": 0.27, "neighbours_there_Å": "H 1.58, H 1.63, H 1.69, H 1.93", "guest_moves_Å": 5.1, "film's_largest_move_Å": 0.3, "lesser_sites_passed": 2}, {"top_eV": 0.85, "neighbours_at_the_top_Å": "H 1.61, H 1.96, H 2.07", "next_site_eV": 0.64, "neighbours_there_Å": "H 1.64, H 1.73, H 1.84", "guest_moves_Å": 2.7, "film's_largest_move_Å": 0.6}, {"top_eV": 0.92, "neighbours_at_the_top_Å": "H 1.57, H 1.79", "next_site_eV": 0.5, "neighbours_there_Å": "H 1.51, H 1.93, C 1.99, Si 2.50", "guest_moves_Å": 2.7, "film's_largest_move_Å": 0.6, "lesser_sites_passed": 2}, {"top_eV": 0.66, "neighbours_at_the_top_Å": "H 1.55, H 1.96, H 2.16, Si 2.43, C 2.68", "next_site_eV": 0.45, "neighbours_there_Å": "H 1.56, H 1.59, H 2.03, Si 2.94", "guest_moves_Å": 1.9, "film's_largest_move_Å": 0.6}, {"top_eV": 0.66, "neighbours_at_the_top_Å": "H 1.55, H 2.04, H 2.15, C 2.19, Si 2.58, C 2.66", "next_site_eV": 0.14, "neighbours_there_Å": "H 1.57, H 1.66, H 1.78, H 2.03", "guest_moves_Å": 2.9, "film's_largest_move_Å": 1.0, "lesser_sites_passed": 1}], "film's_bonds_changed_at_the_end": "none", "lasting_change_in_the_film_eV": 0.0}}}, "run_times": ["further relaxations at one charge, in r²SCAN at the searches' cutoff, in our DFT code, 3 runs (145 atoms): 70 to 75 s each on one H200.", "a stretch of the search for hops, in r²SCAN at the searches' cutoff, in our DFT code, 3 runs (145 atoms): 648 to 782 s each on one H200.", "bands that could complete a lower chain, in r²SCAN at the searches' cutoff, in our DFT code (145 atoms): 43 s on one H100.", "single points in r²SCAN, with the search for lower states, in our DFT code, 9 runs (144 to 145 atoms): 42 to 648 s each on 8 vCPUs (AMD EPYC, Intel Xeon).", "single points in r²SCAN, then r²SCAN+rVV10, then PBEsol, with the search for lower states, in our DFT code, 7 runs (145 atoms): 99 to 179 s each on 8 vCPUs (AMD EPYC, Intel Xeon).", "single points in HSE06, then DD-PBE0, with the search for lower states, in our DFT code, 6 runs (145 atoms): 14 to 24 s each on one H200.", "relaxations of the film with the guest taken out, in r²SCAN at the searches' cutoff, in our DFT code, 3 runs (144 atoms): 149 to 400 s each on 4 vCPUs (AMD EPYC, Intel Xeon).", "single point with r²SCAN, then the RPA, in our DFT code, 2 runs (145 atoms): 39 to 45 s each on one H200.", "a stretch of the search for hops, in r²SCAN at the searches' cutoff, in our DFT code (145 atoms): 430 s on one H100.", "single points in HSE06, then DD-PBE0, with the search for lower states, in our DFT code (145 atoms): 15 s on one H100."]}